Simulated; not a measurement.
{"property": "energy of a planar fault", "host": "AlAs", "host_structure": "zinc-blende", "fault": "coherent twin boundary on (1 1 1)", "condition": "+2% of biaxial strain", "series": ["The coherent twin boundary on (1 1 1) in zinc-blende AlAs, by biaxial strain"], "definition": "The energy is the excess over the perfect crystal, for each unit of the fault's area. The twin is a rotated one, which keeps the crystal's polarity. The strain lies in the fault's plane, and the crystal is free along the normal.", "method": "r²SCAN, with plane waves and PAW, in a periodic cell of 44 atoms with no vacuum, and two boundaries in its 71 Å. The stacking defines the structure, so none was searched for. The atoms and the cell relaxed along the normal, keeping the threefold symmetry. The plane waves faded out smoothly about a cutoff of 390 eV, with Gaussian smearing of 0.01 eV, and energies are taken to zero width. It was relaxed on 7×7×1 k-points, and its energy is on 11×11×1. The DFT code's search for lower electronic states ran on each final structure, and included magnetic ones. HSE06, PBEsol and LDA repeated it as single points on r²SCAN's structures, at 300, 300 and 300 eV. The structures were scaled by 0.999 for PBEsol and 0.991 for LDA, which brings the pure host to that functional's own volume. HSE06 took the coarser mesh, and its energies add r²SCAN's change from that to the finer one. TASK gave band edges alone. There is no spin–orbit coupling, and no vibration or temperature. Neighbours are listed out to 3.00 Å, or to 1.22 times the nearest one's distance if that is more.", "known_errors": "Against measured intrinsic, I2 and single Shockley faults in 20 semiconductors, the median error was 10% (6 mJ/m²) in r²SCAN, 11% in HSE06, 18% in PBEsol and 29% in LDA. r²SCAN missed by a factor of 1.7 to 4.6 in ZnO, where it was low, and in GaN, InN, BeO, ZnS and ZnSe, where it was high. Other stackings' energies weren't checked. Cells half as long again moved 14 faults' energies by 1.2 mJ/m² (0.5%) on average, and at most by 9 (2.5%). The effect of strain or of carriers hasn't been checked against measurements.", "fault_energy_mJ_per_m2": {"r2SCAN": 17.2, "HSE06": 14.8, "PBEsol": 12.1, "LDA": 13.0}, "agreement": "The methods agree on the sign. They span 5.1, or 36% of their mean size.", "band_edges": {"about": "These are one-electron levels of the repeated cell, with no exciton. Each shift is from the perfect crystal's edge, aligned by the atoms' potentials midway between faults, and a narrowing over the gap means that the bands overlap. r²SCAN looked for the edges at the crystal's valleys and along lines of the plane's zone, and the other functionals took its best k-points, which are in the cell's first two reciprocal vectors. A share is a level's within 4 Å of a fault's middle, where 18% of the atoms lie. A level that the fault binds weakly or repels depends on the faults' spacing, and on the field that their steps of potential leave between them. A shift away from the gap comes from the repetition, and a lone fault has none. Against 12 measured falls of an exciton's energy at stacking faults, HSE06's narrowing had a median error of 23% (0.03 eV). It was within 15% for six of seven faults in 4H-SiC and 78% too large for the (4,1) fault, and 31 to 52% too small in GaN, ZnO and GaAs. Other boundaries' levels weren't checked. Cells half as long again moved five narrowings by 0.02 eV (14%) on average, and more than doubled 3C-SiC's, which is polar.", "HSE06": {"perfect_gap_eV": 1.967, "narrowing_eV": -0.044, "last_filled_level": {"shift_eV": -0.001, "share_near_a_fault": 0.18, "k_in_the_plane": [0.0, 0.0]}, "first_empty_level": {"shift_eV": 0.043, "share_near_a_fault": 0.05, "k_in_the_plane": [0.5, 0.0]}}, "r2SCAN": {"perfect_gap_eV": 1.684, "narrowing_eV": -0.043, "last_filled_level": {"shift_eV": -0.001, "share_near_a_fault": 0.18, "k_in_the_plane": [0.0, 0.0]}, "first_empty_level": {"shift_eV": 0.041, "share_near_a_fault": 0.06, "k_in_the_plane": [0.5, 0.0]}}, "TASK": {"perfect_gap_eV": 2.339, "narrowing_eV": -0.047, "last_filled_level": {"shift_eV": -0.001, "share_near_a_fault": 0.18, "k_in_the_plane": [0.0, 0.0]}, "first_empty_level": {"shift_eV": 0.047, "share_near_a_fault": 0.05, "k_in_the_plane": [0.5, 0.0]}}, "agreement_on_the_narrowing": "The methods agree on the sign. They span 0.004, or 9% of their mean size."}, "rise_in_an_electron's_potential_energy_across_the_fault_towards_the_cation_face_eV": {"r2SCAN": 0.034, "HSE06": 0.035, "PBEsol": 0.033, "LDA": 0.031}, "at_the_fault_r2SCAN": {"energy_for_each_cell_of_the_plane_meV": 15.6, "area_of_that_cell_ang2": 14.53, "on_the_coarser_mesh_mJ_per_m2": 17.3, "expansion_along_the_normal_ang": 0.015, "layers_by_cubic_or_hexagonal_stacking": "ccccchcccccccccchccccc", "nearest_inequivalent_atoms": [{"element": "As", "height_ang": -5.28, "stacking": "cubic", "neighbours_ang": "1 Al at 2.462, 3 Al at 2.492", "bader_charge_e": -2.08}, {"element": "Al", "height_ang": -4.49, "stacking": "cubic", "neighbours_ang": "1 As at 2.461, 3 As at 2.492", "bader_charge_e": 2.08}, {"element": "As", "height_ang": -2.03, "stacking": "cubic", "neighbours_ang": "1 Al at 2.461, 3 Al at 2.495", "bader_charge_e": -2.09}, {"element": "Al", "height_ang": -1.24, "stacking": "hexagonal", "neighbours_ang": "1 As at 2.471, 3 As at 2.495", "bader_charge_e": 2.08}, {"element": "As", "height_ang": 1.24, "stacking": "hexagonal", "neighbours_ang": "1 Al at 2.471, 3 Al at 2.492", "bader_charge_e": -2.08}, {"element": "Al", "height_ang": 2.02, "stacking": "cubic", "neighbours_ang": "1 As at 2.462, 3 As at 2.492", "bader_charge_e": 2.09}, {"element": "As", "height_ang": 4.48, "stacking": "cubic", "neighbours_ang": "1 Al at 2.462, 3 Al at 2.492", "bader_charge_e": -2.08}, {"element": "Al", "height_ang": 5.27, "stacking": "cubic", "neighbours_ang": "1 As at 2.462, 3 As at 2.492", "bader_charge_e": 2.08}]}, "perfect_crystal_r2SCAN": {"space_group": "F-43m (216)", "unstrained_cell_to_which_the_indices_refer": {"a_ang": 5.679, "b_ang": 5.679, "c_ang": 5.679, "alpha": 90.0, "beta": 90.0, "gamma": 90.0}, "bulk_modulus_at_fixed_shape_and_sites_GPa": 76, "unstrained_gap_eV": 1.81, "stress_xx_yy_zz_GPa_tension_positive": [3.2, 3.2, 0.0], "atoms": [{"element": "As", "neighbours_ang": "1 Al at 2.462, 3 Al at 2.492", "bader_charge_e": -2.08}, {"element": "Al", "neighbours_ang": "1 As at 2.462, 3 As at 2.492", "bader_charge_e": 2.08}]}, "structure_r2SCAN": {"space_group": "P6_3mc (186)", "cell_ang": [[4.096, 0.0, 0.0], [2.048, 3.547, 0.0], [0.0, 0.0, 71.485]], "atoms_ang": ["Al 0.000 0.000 -0.016", "As 0.000 0.000 2.446", "Al 4.096 2.365 3.232", "As 4.096 2.365 5.694", "Al 2.048 1.182 6.480", "As 2.048 1.182 8.942", "Al 0.000 0.000 9.728", "As 0.000 0.000 12.190", "Al 4.096 2.365 12.976", "As 4.096 2.365 15.437", "Al 2.048 1.182 16.232", "As 2.048 1.182 18.703", "Al 4.096 2.365 19.488", "As 4.096 2.365 21.950", "Al 0.000 0.000 22.735", "As 0.000 0.000 25.197", "Al 2.048 1.182 25.983", "As 2.048 1.182 28.445", "Al 4.096 2.365 29.231", "As 4.096 2.365 31.693", "Al 0.000 0.000 32.479", "As 0.000 0.000 34.941", "Al 2.048 1.182 35.727", "As 2.048 1.182 38.189", "Al 4.096 2.365 38.975", "As 4.096 2.365 41.437", "Al 0.000 0.000 42.223", "As 0.000 0.000 44.685", "Al 2.048 1.182 45.471", "As 2.048 1.182 47.933", "Al 4.096 2.365 48.719", "As 4.096 2.365 51.180", "Al 0.000 0.000 51.975", "As 0.000 0.000 54.446", "Al 4.096 2.365 55.231", "As 4.096 2.365 57.692", "Al 2.048 1.182 58.478", "As 2.048 1.182 60.940", "Al 0.000 0.000 61.726", "As 0.000 0.000 64.188", "Al 4.096 2.365 64.974", "As 4.096 2.365 67.436", "Al 2.048 1.182 68.221", "As 2.048 1.182 70.684"]}, "run_times": ["r²SCAN relaxation of the perfect crystal, in the DFT code (2 atoms): 7 s on 8 vCPUs (AMD EPYC).", "r²SCAN relaxation of a fault, with single points of it and of the perfect crystal, in the DFT code (44 atoms): 360 s on 16 vCPUs (Intel Xeon 6975P-C).", "HSE06 single points on r²SCAN's structures, in the DFT code (44 atoms): 530 s on 16 vCPUs (AMD EPYC).", "PBEsol search for the perfect crystal's volume, in the DFT code (2 atoms): 4 s on 8 vCPUs (AMD EPYC).", "PBEsol single points on r²SCAN's structures, in the DFT code (44 atoms): 143 s on 16 vCPUs (Intel Xeon).", "LDA search for the perfect crystal's volume, in the DFT code (2 atoms): 10 s on 8 vCPUs (Intel Xeon).", "LDA single points on r²SCAN's structures, in the DFT code (44 atoms): 107 s on 16 vCPUs (AMD EPYC 9755).", "TASK single points on r²SCAN's structures, in the DFT code (44 atoms): 316 s on 16 vCPUs (Intel Xeon)."]}